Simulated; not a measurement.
{"formula": "RbAgSe4", "space_group": "P2_12_12_1", "property": "point defect", "of": {"defect": "Se vacancy", "site": ["Se", "4a", 0.1301, 0.6825, 0.6153]}, "method": {"name": "HSE06 supercell at one k-point, with the atoms held where r²SCAN+rVV10 left them after a search in PBEsol, and corrected for its size", "program": "VASP 6.6.1, with our DFT code for the band gap and the permittivities, and pydefect 0.10.1 for the correction", "known_error": "Seven anion vacancies' levels were 0.5 eV from measured ones on average."}, "notes": ["Charges from +2 to −2 were calculated, in a supercell of 48 atoms whose images lie 10.6 Å apart. There, at one mean-value k-point, away from Γ, VASP relaxed 17 defect structures with PBEsol, and then, with r²SCAN+rVV10, the best at each charge that the defect held. A relaxation stops, often at its first step in the second functional, once it is predicted to gain under 4 meV more in the first or 8 meV in the second, and that gain is counted. One that runs out of steps may have up to 50 meV left. The size correction (after Kumagai and Oba) uses a static permittivity of 8.6 to 9.8 by axis. Of three sites it is on the one that is lowest at a charge of 0, by 0.02 and 0.33 eV in PBEsol. Its other charges were started only there, and on another site its levels may differ. Of the four sites that Se has, only three were calculated.", "Only the nearest neighbours are listed, so longer bonds may be left out.", "The remaining notes are on the crystal's structure and ground state.", "r²SCAN+rVV10 puts Cu's and Ag's filled d levels too high, so such a compound's gap is typically 0.6 to 1.1 eV too narrow, and can close."], "caution": "Some of these results are doubtful; see the notes after them.", "values": {"host_band_gap_eV": 1.95, "stable_charges": [0, -2], "further_charges_may_be_stable": true, "transition_levels": [{"charges": "0/-2", "above_valence_band_eV": 1.78, "below_conduction_band_eV": 0.16}]}, "structure": {"cell": {"a": 5.765, "b": 8.852, "c": 13.274}, "sites": [["Rb", "4a", 0.1654, 0.055, 0.3388], ["Ag", "4a", 0.0353, 0.1349, 0.0661], ["Se", "4a", 0.0873, 0.5799, 0.9227], ["Se", "4a", 0.1301, 0.6825, 0.6153], ["Se", "4a", 0.135, 0.3626, 0.8168], ["Se", "4a", 0.1917, 0.8617, 0.1034]], "relaxed_in": "r²SCAN+rVV10", "starting_structure": "a measured one from the Crystallography Open Database"}, "ground_state": {"method": "r²SCAN+rVV10", "program": "our DFT code", "energy_above_hull_meV_per_atom": 0, "magnetic_order": "none"}, "notes_on_the_results": {"notes": ["VASP then ran HSE06 on four of the defect's structures and on the perfect cell, with the atoms held. Those are the states that were stable in r²SCAN or might become so, and the hybrid hasn't tested any other charge. The valence-band top is the perfect cell's highest level, moved by r²SCAN's step from its k-point to the true top, and the gap of 1.9 eV is HSE06's by our DFT code.", "As the Fermi level rises through the gap, the defect's charge goes from 0 to −2. (0/−2) lies 1.78 eV above the valence-band top and 0.16 eV below the conduction-band bottom. It takes more than one electron at once, but there the charge −1 lies 0.02 eV higher, so near that a negative U isn't shown. No positive state was found to be stable in the gap (though the crossing (+1/0) lies only 0.13 eV inside the valence band).", "Counting from the valence-band top, the study from r²SCAN+rVV10's energies, in the same gap, has (+1/0) at 0.01 eV; (0/−1) at 1.48 eV; (−1/−2) at 1.66 eV. Not all of that study's levels are settled.", "At a charge of 0, its nearest Se (at first 2.39 Å away) moves about 0.7 Å inwards, and its 2 nearest Ag (at first 2.61 Å away) move by up to 0.8 Å outwards and 0.3 Å inwards. At a charge of −2, one Se atom nearby moves 1.5 Å, to lie between two empty sites, and then has 1 Se at 2.42 Å and 2 Ag at 2.71 Å, while one other Se atom moves 0.8 Å, and 4 atoms have between them formed 2 Se–Se bonds of 2.45 to 2.65 Å.", "That near the conduction-band bottom, and at so high a charge, (0/−2) may not lie in the gap at all, given the error of the correction for the cell's size.", "In the study in r²SCAN, the last electron at a charge of −2 is bound hardly more deeply, if at all, than one that traps itself in the perfect crystal, which gains 0.23 eV with its self-interaction avoided. So it may belong or pass to the host, and that charge may not be stable."]}, "run_times": {"this_property": ["Our DFT code, r²SCAN single point (24 atoms, 16 k-points): 30 s on 4 vCPUs (AMD EPYC).", "Our DFT code, r²SCAN single point (24 atoms, 60 k-points): 22 s on 16 vCPUs (AMD EPYC).", "Our DFT code, r²SCAN single point with band energies, 2 runs (24 atoms, 16 k-points): 21 s (bands at 21 k-points) and 38 s (bands at 43 k-points) on 16 vCPUs (AMD EPYC).", "Our DFT code, r²SCAN single point with band energies, 2 runs (24 atoms): 36 s (16 k-points, bands at 6 k-points) and 49 s (32 k-points, bands at 4 k-points) on 4 vCPUs (AMD EPYC).", "Our DFT code, HSE06 single point with band energies (24 atoms, 16 k-points, bands at 3 k-points): 4.8 min on 32 vCPUs (AMD EPYC).", "Our DFT code, r²SCAN DFPT Γ-point phonons, permittivity and Born charges with their ground state (24 atoms, 36 k-points, further k-points of its own for the field's response): 6.9 min on 16 vCPUs (AMD EPYC).", "pydefect, finite-size charge corrections, 19 runs: 2 to 3 s each on 4 vCPUs (AMD EPYC), summing to 45 s.", "Its runs, timed or not, include those on the perfect crystal, and the semilocal search for the defect's structures."]}}